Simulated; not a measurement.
{"formula": "WTeSe3Br", "space_group": "P-1", "property": "relaxed structure and formation energy", "method": {"name": "r²SCAN+rVV10", "program": "our DFT code", "known_error": "On crystals of molecules or chains in our tests, it missed measured formation enthalpies by 0.07 eV per atom and volumes by 3% on average. Its competing phases and elements may have used any of our builds. Put on one zero, their energies agreed within 0.13 meV per atom in nine of ten, but about one magnetic run in fifty ended in another state."}, "notes": ["The values with spin–orbit coupling rest on a further run, with no atom moved. All the others leave it out. In our tests on six compounds, our DFT code and VASP differed by 0.01 eV per atom on average in the coupling's effect on the formation energy.", "The hull is built from a list of measured and predicted phases of these elements, in the same method. Most of those were relaxed by a learned potential and then loosely by DFT, which in a few left the potential's cell as it was.", "In our tests the cohesive energies of 22 transition metals missed by 0.4 eV per atom on average, and a compound carries its elements' errors in proportion.", "A label such as Se1 counts that element's sites, in the structure's order.", "Our list of phases has no other structure of this formula, so none was compared.", "The gap in r²SCAN+rVV10 is typically 20 to 30% too narrow, by our tests."], "structure": {"cell": {"a": 6.434, "b": 7.44, "c": 7.849, "alpha": 112.16, "beta": 104.05, "gamma": 100.15}, "sites": [["W", "2i", 0.2227, 0, 0.4993], ["Te", "2i", 0.1299, 0.3477, 0.6982], ["Se", "2i", 0.0322, 0.867, 0.6966], ["Se", "2i", 0.3955, 0.9023, 0.2109], ["Se", "2i", 0.4668, 0.7634, 0.5532], ["Br", "2i", 0.2552, 0.3947, 0.0787]], "relaxed_in": "r²SCAN+rVV10", "before_relaxation": {"source": "a calculated one from the Open Quantum Materials Database", "space_group": "P-1", "cell": {"a": 6.46, "b": 8.09, "c": 8.376, "alpha": 118.36, "beta": 104.73, "gamma": 97.83}, "sites": [["W", "2i", 0.2253, 0.0001, 0.4996], ["Te", "2i", 0.1367, 0.3345, 0.7413], ["Se", "2i", 0.025, 0.8496, 0.6516], ["Se", "2i", 0.3948, 0.9218, 0.2193], ["Se", "2i", 0.4591, 0.7558, 0.5039], ["Br", "2i", 0.2628, 0.3651, 0.1056]]}}, "values": {"formation_energy_eV_per_atom": -0.351, "energy_above_hull_meV_per_atom": 44, "cohesive_energy_eV_per_atom": 3.77, "band_gap_eV": 1.43, "gap_is_direct": false, "least_direct_gap_eV": 1.54, "density_g_per_cm3": 6.48, "volume_Å3_per_atom": 26.85, "magnetic_order": "none", "formation_energy_with_spin_orbit_eV_per_atom": -0.336, "band_gap_with_spin_orbit_eV": 1.38, "least_direct_gap_with_spin_orbit_eV": 1.53, "dimensions_of_bonding": 1, "is_polar": false, "nearest_neighbours_Å": {"Se–Se": 2.31, "W–Se": 2.56, "Te–Se": 2.71, "Te–Br": 2.76}, "neighbours": {"W": "6 Se (2 at 2.56, 2 at 2.64 and 2 at 2.67 Å), 2 Te at 2.73 Å and 1 W at 2.87 Å", "Te": "1 Se at 2.71 Å, 2 W at 2.73 Å and 1 Br at 2.76 Å", "Se1": "2 W at 2.56 Å and 1 Te at 2.71 Å", "Se2": "1 Se at 2.31 Å and 2 W at 2.67 Å", "Se3": "1 Se at 2.31 Å and 2 W at 2.64 Å", "Br": "1 Te at 2.76 Å"}, "lowest_mixture_of_other_formulas": [{"formula": "WSe2", "space_group": "P6_3/mmc", "share_of_atoms": 0.5, "formation_energy_eV_per_atom": -0.614, "structure_is_from": "the Materials Project"}, {"formula": "TeSe7Br2", "space_group": "Pnma", "share_of_atoms": 0.238, "formation_energy_eV_per_atom": -0.109, "structure_is_by_analogy": true}, {"formula": "Te2Br", "space_group": "Pnma", "share_of_atoms": 0.194, "formation_energy_eV_per_atom": -0.183, "structure_is_from": "the Materials Project"}, {"formula": "TeBr4", "space_group": "C2/c", "share_of_atoms": 0.068, "formation_energy_eV_per_atom": -0.4, "structure_is_from": "the Materials Project"}], "energy_above_that_mixture_meV_per_atom": 44}, "notes_on_the_results": {"notes": ["DFT reaches this structure both by itself and after a learned potential has taken the relaxation's first steps. No distortion of lower symmetry was looked for, except any that an order of spins or orbitals brings, so the crystal may be unstable against one.", "Through its 6 Se, W shares a face with 1 W, and an edge with 1 W. That count leaves out Te and Br.", "The strongest bonds, judged by their lengths, form chains, and the shortest contact between those is Se–Br at 3.40 Å.", "The formation energy is relative to bcc W, trigonal Te, trigonal Se and solid Br₂.", "No moments survive from a start with parallel spins.", "The band gap is indirect, from the zone-boundary point k = (0, 0.5, −0.5) to a point near k = (0.56, −0.4, 0.14). The least direct gap lies at a point near k = (0.55, −0.4, 0.17). Here k is in the reciprocal axes of the conventional cell."]}, "run_times": {"relaxation_and_ground_state": ["The learned potential PET-MAD, first guess at the structure, which DFT may not use (12 atoms): 15 s on 4 vCPUs (Intel Xeon).", "Our DFT code, r²SCAN+rVV10 single point, 2 runs (12 atoms, 36 k-points, spin-polarised): 11 s each on 16 vCPUs (Intel Xeon).", "Our DFT code, r²SCAN+rVV10 single point (12 atoms, 3×3×3 k-mesh): 12 s on 4 vCPUs (Intel Xeon).", "Our DFT code, r²SCAN+rVV10 relaxation, 5 runs (12 atoms): from 6 s (36 k-points, 2 steps) to 18 s (3×3×3 k-mesh, 9 steps) on 16 vCPUs (Intel Xeon), summing to 61 s.", "Our DFT code, r²SCAN+rVV10 single point with band energies, 3 runs (12 atoms, 36 k-points): from 10 s (bands at 45 k-points) to 15 s (bands at 141 k-points) on 16 vCPUs (Intel Xeon), summing to 39 s.", "Our DFT code, r²SCAN+rVV10+SOC single point with band energies (12 atoms, 3×3×3 k-mesh, bands at 15 k-points): 17 s on 16 vCPUs (Intel Xeon).", "Together these used 39 vCPU-minutes."]}}